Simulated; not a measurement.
{"material": "amorphous Al₀.₆Mg₀.₄O₁.₃ on SiGe", "family": "amorphous insulators on silicon, germanium and other cubic channels", "design": {"channel": "SiGe", "host": "Al", "guest": "Mg", "share": 0.4, "nitrogen": 0}, "what": "one cell of amorphous Al₀.₆Mg₀.₄O₁.₃", "formula": "Al34Mg23O74", "method": "Quenched from the melt with the learned potential PET-MAD, which also gave the vibrations, and relaxed with its cell in r²SCAN (our DFT code). The gap with vibrations is from one snapshot, so its difference from the gap at rest is noisy. A gap is at Γ. It passes over one filled level for every 20 anions, and up to as many empty ones that are spread over fewer than ten atoms. The optical permittivity is from r²SCAN in VASP.", "check_against_measurements": {"summary": "This method failed its check, against internal photoemission from one group on 12 channels and photoemission from seven groups on silicon. Between channels, a change in the insulator's conduction edge over the channel's valence edge was 0.68 eV off (root mean square), where 0.5 was allowed and predicting no change gives 0.70. A change of insulator was 0.69 eV off for electrons, against 0.64, and 0.87 for holes, against 0.92. Without silica, both were about twice as far off as predicting no change. Against internal photoemission, the conduction edges of insulators other than silica lay 0.5 eV too low on silicon, on average, and 0.5 eV too high on germanium. Barriers for holes were 0.7 eV too high on average, and Al₂O₃'s and HfO₂'s on silicon 0.9 to 2.3 eV too high. Nine of the alloy channels weren't compared, SiGe among them. The channel's gap, which the barrier for electrons subtracts, is unchecked, as are the density, the permittivity and the bonds.", "properties": {}}, "caveats": ["By our own rule, a cell is partly crystallised if its cations' strongest Bragg peak is over half a perfect crystal's. Glassy ones have 0.15 to 0.4 of it, and some lie between.", "The hybrid's gaps of these glasses can miss those of real films by about 2 eV either way. Silica's is 9.9 eV against a measured 8.9 (Afanas'ev and Stesmans, 2000)."], "quench_ps": 14.7, "partly_crystallised": false, "density_g_cm3": 2.907, "optical_permittivity_zz": 2.689, "gap_ev": {"r2scan": 4.156, "hse06": 5.212, "dielectric_dependent_pbe0": 7.155, "dielectric_dependent_pbe0_with_vibrations": 6.918}, "cations": {"Al": {"anions_around": 4.235, "median_bond_angstrom": 1.786}, "Mg": {"anions_around": 4.783, "median_bond_angstrom": 2.053}}, "largest_force_left_ev_angstrom": 0.015, "structure_from_learned_potential": {"lattice_angstrom": [[11.509, 0.0, 0.0], [0.0, 11.509, 0.0], [0.0, 0.0, 11.509]], "sites_fractional": [["O", 0.2744, 0.7804, 0.1319], ["O", 0.6089, 0.4184, 0.2018], ["Al", 0.0289, 0.6749, 0.7301], ["O", 0.7769, 0.5373, 0.968], ["O", 0.0125, 0.303, 0.7625], ["Al", 0.0994, 0.9431, 0.5905], ["O", 0.398, 0.3493, 0.5375], ["Mg", 0.7127, 0.6296, 0.5008], ["O", 0.4962, 0.1879, 0.3865], ["Al", 0.0427, 0.3322, 0.5155], ["O", 0.2399, 0.6092, 0.5388], ["Al", 0.0189, 0.2509, 0.913], ["O", 0.4331, 0.9423, 0.5212], ["Al", 0.1692, 0.9032, 0.8345], ["O", 0.4383, 0.9745, 0.9654], ["Al", 0.9183, 0.0407, 0.7589], ["O", 0.0598, 0.4413, 0.4099], ["Mg", 0.2619, 0.2199, 0.5616], ["Al", 0.7788, 0.8836, 0.063], ["O", 0.2918, 0.962, 0.7669], ["Al", 0.3819, 0.2137, 0.055], ["Al", 0.2027, 0.4161, 0.031], ["Al", 0.8792, 0.6539, 0.9499], ["Al", 0.7818, 0.1328, 0.2777], ["O", 0.7374, 0.6329, 0.2079], ["O", 0.8185, 0.7678, 0.4082], ["Al", 0.4905, 0.7126, 0.7671], ["O", 0.1437, 0.7505, 0.8129], ["O", 0.8994, 0.3697, 0.561], ["Mg", 0.1019, 0.7953, 0.0808], ["Al", 0.3069, 0.6901, 0.256], ["O", 0.3857, 0.4155, 0.2882], ["O", 0.344, 0.3634, 0.0678], ["O", 0.7691, 0.4963, 0.3976], ["O", 0.5762, 0.8133, 0.3807], ["O", 0.5758, 0.8384, 0.8024], ["O", 0.9885, 0.8119, 0.2206], ["O", 0.4406, 0.6288, 0.2072], ["Al", 0.8592, 0.7276, 0.2631], ["Al", 0.8807, 0.7998, 0.5437], ["Mg", 0.4124, 0.0687, 0.8257], ["Mg", 0.1001, 0.6205, 0.4378], ["O", 0.5045, 0.1891, 0.1433], ["Mg", 0.4917, 0.2595, 0.645], ["Mg", 0.6465, 0.2769, 0.1221], ["Mg", 0.4146, 0.4274, 0.8961], ["Al", 0.3974, 0.3074, 0.3909], ["O", 0.7883, 0.965, 0.7479], ["O", 0.7737, 0.389, 0.7705], ["O", 0.8978, 0.691, 0.8017], ["O", 0.0256, 0.1975, 0.4512], ["O", 0.7406, 0.766, 0.6102], ["O", 0.5459, 0.7686, 0.0417], ["Mg", 0.6319, 0.6273, 0.9752], ["Al", 0.963, 0.9595, 0.2204], ["Mg", 0.344, 0.9398, 0.0986], ["O", 0.1471, 0.9398, 0.9868], ["O", 0.4361, 0.2233, 0.9123], ["O", 0.9199, 0.1325, 0.8767], ["O", 0.6872, 0.2849, 0.9603], ["Mg", 0.7204, 0.9071, 0.3603], ["O", 0.7639, 0.2165, 0.4029], ["Mg", 0.3034, 0.4716, 0.6029], ["O", 0.7503, 0.842, 0.2052], ["Mg", 0.7521, 0.7973, 0.7829], ["Al", 0.3166, 0.7383, 0.5419], ["Mg", 0.8964, 0.0986, 0.4869], ["O", 0.2343, 0.5606, 0.99], ["Mg", 0.2073, 0.4169, 0.2982], ["Mg", 0.8115, 0.1056, 0.0032], ["O", 0.165, 0.3529, 0.6119], ["O", 0.8995, 0.9771, 0.0817], ["Al", 0.5634, 0.895, 0.9498], ["O", 0.8535, 0.1507, 0.6557], ["O", 0.1921, 0.5965, 0.2831], ["O", 0.2531, 0.253, 0.3829], ["O", 0.0952, 0.5442, 0.771], ["O", 0.9602, 0.6147, 0.3137], ["O", 0.9986, 0.6614, 0.0414], ["O", 0.8721, 0.0217, 0.3279], ["O", 0.3691, 0.6862, 0.8539], ["Mg", 0.15, 0.1187, 0.3682], ["O", 0.1926, 0.0574, 0.5353], ["Al", 0.9185, 0.4763, 0.3584], ["Al", 0.504, 0.096, 0.26], ["Al", 0.7928, 0.3953, 0.9248], ["Al", 0.7352, 0.4882, 0.2436], ["O", 0.3349, 0.7697, 0.3862], ["O", 0.7735, 0.7663, 0.9662], ["O", 0.6006, 0.6061, 0.8005], ["O", 0.9235, 0.3527, 0.976], ["O", 0.4528, 0.7285, 0.6186], ["Al", 0.1369, 0.0691, 0.0807], ["Al", 0.2315, 0.6108, 0.8414], ["O", 0.1108, 0.409, 0.1531], ["Al", 0.6424, 0.4768, 0.7303], ["O", 0.6519, 0.4954, 0.5846], ["O", 0.798, 0.2001, 0.1479], ["Al", 0.7044, 0.0816, 0.6729], ["O", 0.2206, 0.8503, 0.5855], ["O", 0.8706, 0.4141, 0.2268], ["O", 0.0516, 0.1861, 0.0508], ["Al", 0.8786, 0.303, 0.6954], ["Mg", 0.5967, 0.7381, 0.2104], ["O", 0.6761, 0.0099, 0.5326], ["O", 0.4968, 0.5215, 0.0167], ["Al", 0.1421, 0.3975, 0.7652], ["O", 0.1594, 0.3333, 0.9087], ["O", 0.4199, 0.9708, 0.259], ["Mg", 0.3906, 0.6723, 0.0283], ["O", 0.6827, 0.9827, 0.9986], ["O", 0.5401, 0.3681, 0.7773], ["O", 0.3765, 0.1353, 0.6578], ["Mg", 0.9614, 0.3091, 0.1337], ["O", 0.2829, 0.1073, 0.0926], ["Al", 0.633, 0.1416, 0.454], ["Mg", 0.0565, 0.5725, 0.1728], ["O", 0.099, 0.0304, 0.2272], ["Mg", 0.5821, 0.853, 0.5737], ["O", 0.5969, 0.121, 0.7775], ["Al", 0.4633, 0.4752, 0.1659], ["O", 0.2952, 0.4698, 0.7744], ["O", 0.6427, 0.2263, 0.5828], ["Al", 0.4391, 0.8811, 0.3815], ["Al", 0.3193, 0.9922, 0.6144], ["O", 0.9558, 0.9376, 0.5378], ["O", 0.0555, 0.9684, 0.7412], ["O", 0.6468, 0.0584, 0.3028], ["Mg", 0.7311, 0.3644, 0.5049], ["O", 0.9982, 0.7043, 0.5802], ["Al", 0.5795, 0.2438, 0.8628]]}, "structure_after_r2scan": {"lattice_angstrom": [[11.384, -0.079, -0.116], [-0.079, 11.474, -0.113], [-0.116, -0.113, 11.636]], "sites_fractional": [["O", 0.2731, 0.7805, 0.1327], ["O", 0.6058, 0.4147, 0.1982], ["Al", 0.0267, 0.673, 0.7307], ["O", 0.7774, 0.538, 0.9662], ["O", 0.0139, 0.3008, 0.7652], ["Al", 0.0983, 0.9411, 0.5915], ["O", 0.3985, 0.3503, 0.5385], ["Mg", 0.7112, 0.6254, 0.5014], ["O", 0.4965, 0.1903, 0.385], ["Al", 0.0407, 0.3332, 0.5146], ["O", 0.24, 0.6071, 0.5357], ["Al", 0.0215, 0.2508, 0.9138], ["O", 0.4332, 0.9447, 0.5209], ["Al", 0.1711, 0.9034, 0.8347], ["O", 0.4366, 0.9771, 0.9656], ["Al", 0.9188, 0.0396, 0.7578], ["O", 0.0572, 0.44, 0.4094], ["Mg", 0.2609, 0.2204, 0.5617], ["Al", 0.7783, 0.8812, 0.0659], ["O", 0.2922, 0.9623, 0.7644], ["Al", 0.3844, 0.2143, 0.0542], ["Al", 0.2051, 0.4176, 0.0326], ["Al", 0.8795, 0.655, 0.9479], ["Al", 0.7832, 0.1327, 0.2791], ["O", 0.7337, 0.6325, 0.2095], ["O", 0.8151, 0.7665, 0.4097], ["Al", 0.4899, 0.7138, 0.7663], ["O", 0.1444, 0.7502, 0.8129], ["O", 0.8996, 0.3704, 0.5651], ["Mg", 0.1005, 0.7978, 0.082], ["Al", 0.3054, 0.6907, 0.2544], ["O", 0.3867, 0.4166, 0.2909], ["O", 0.3478, 0.3651, 0.0728], ["O", 0.7675, 0.4936, 0.3962], ["O", 0.5733, 0.816, 0.3788], ["O", 0.5747, 0.8395, 0.8079], ["O", 0.9897, 0.8099, 0.2254], ["O", 0.4373, 0.6271, 0.205], ["Al", 0.8574, 0.7278, 0.2666], ["Al", 0.8773, 0.7989, 0.5457], ["Mg", 0.4156, 0.0685, 0.825], ["Mg", 0.0992, 0.6225, 0.4363], ["O", 0.508, 0.1865, 0.1416], ["Mg", 0.4936, 0.2603, 0.6436], ["Mg", 0.6514, 0.274, 0.1199], ["Mg", 0.4166, 0.428, 0.8937], ["Al", 0.3969, 0.3095, 0.3922], ["O", 0.786, 0.9644, 0.7446], ["O", 0.7755, 0.3893, 0.7715], ["O", 0.8961, 0.6915, 0.8019], ["O", 0.0233, 0.1973, 0.4506], ["O", 0.7368, 0.7646, 0.6094], ["O", 0.5447, 0.7714, 0.0445], ["Mg", 0.6321, 0.629, 0.9756], ["Al", 0.964, 0.9574, 0.2228], ["Mg", 0.3418, 0.9406, 0.0962], ["O", 0.1497, 0.94, 0.9861], ["O", 0.4376, 0.2263, 0.9134], ["O", 0.9224, 0.1293, 0.8773], ["O", 0.6889, 0.2876, 0.9608], ["Mg", 0.7209, 0.9081, 0.361], ["O", 0.7647, 0.2176, 0.4033], ["Mg", 0.3028, 0.4723, 0.604], ["O", 0.7514, 0.8427, 0.2068], ["Mg", 0.7492, 0.7972, 0.7831], ["Al", 0.3167, 0.7383, 0.5388], ["Mg", 0.8948, 0.0972, 0.4892], ["O", 0.2384, 0.5601, 0.9883], ["Mg", 0.2072, 0.419, 0.2991], ["Mg", 0.8205, 0.1002, 0.0053], ["O", 0.1634, 0.3529, 0.6128], ["O", 0.9056, 0.9709, 0.0823], ["Al", 0.5613, 0.8961, 0.9528], ["O", 0.8553, 0.15, 0.657], ["O", 0.1899, 0.5972, 0.2834], ["O", 0.251, 0.2536, 0.3837], ["O", 0.0935, 0.5426, 0.7712], ["O", 0.9587, 0.615, 0.3151], ["O", 0.0001, 0.6613, 0.0405], ["O", 0.874, 0.0219, 0.3281], ["O", 0.3706, 0.6867, 0.8539], ["Mg", 0.1472, 0.1177, 0.3698], ["O", 0.19, 0.0563, 0.536], ["Al", 0.917, 0.4761, 0.3554], ["Al", 0.5027, 0.0979, 0.2583], ["Al", 0.7953, 0.3958, 0.9246], ["Al", 0.7311, 0.4882, 0.2428], ["O", 0.3332, 0.7704, 0.3856], ["O", 0.7728, 0.7653, 0.9667], ["O", 0.6015, 0.6082, 0.799], ["O", 0.9271, 0.3535, 0.976], ["O", 0.4532, 0.7295, 0.6182], ["Al", 0.1355, 0.0697, 0.0812], ["Al", 0.2314, 0.6109, 0.842], ["O", 0.1121, 0.4114, 0.1514], ["Al", 0.6445, 0.478, 0.7304], ["O", 0.653, 0.4929, 0.5857], ["O", 0.8023, 0.1956, 0.1496], ["Al", 0.7043, 0.0824, 0.6711], ["O", 0.2199, 0.8493, 0.5818], ["O", 0.8677, 0.4161, 0.2225], ["O", 0.0512, 0.1869, 0.0515], ["Al", 0.8794, 0.3035, 0.6961], ["Mg", 0.5933, 0.7381, 0.2113], ["O", 0.6802, 0.0102, 0.5283], ["O", 0.4982, 0.5224, 0.0166], ["Al", 0.1437, 0.3961, 0.7661], ["O", 0.1645, 0.3325, 0.9094], ["O", 0.4159, 0.9726, 0.2592], ["Mg", 0.3906, 0.6702, 0.0288], ["O", 0.6848, 0.9822, 0.0022], ["O", 0.5414, 0.3689, 0.7772], ["O", 0.3758, 0.1373, 0.6588], ["Mg", 0.9616, 0.3095, 0.1328], ["O", 0.283, 0.1103, 0.0927], ["Al", 0.6334, 0.1411, 0.4525], ["Mg", 0.0528, 0.5741, 0.1731], ["O", 0.1013, 0.0305, 0.2258], ["Mg", 0.5822, 0.8511, 0.5668], ["O", 0.5976, 0.1226, 0.7753], ["Al", 0.4599, 0.4716, 0.1633], ["O", 0.2958, 0.4698, 0.7739], ["O", 0.6447, 0.2244, 0.5827], ["Al", 0.4362, 0.8852, 0.3805], ["Al", 0.3192, 0.9929, 0.6138], ["O", 0.9529, 0.9369, 0.5386], ["O", 0.0561, 0.9668, 0.741], ["O", 0.6459, 0.058, 0.3026], ["Mg", 0.7317, 0.3639, 0.5046], ["O", 0.9945, 0.7032, 0.5828], ["Al", 0.5808, 0.2458, 0.8614]]}, "run_times": ["r²SCAN and HSE06 on the channel's crystal in our DFT code (8 atoms): 40 s on 16 vCPUs (AMD EPYC).", "melt, quench and vibrations of the glass with PET-MAD, 6 runs (131 atoms): 1,795 to 3,274 s each on 4 vCPUs (AMD EPYC, Intel Xeon).", "r²SCAN relaxation of the glass in our DFT code, 6 runs (131 atoms): 74 to 202 s each on 16 vCPUs (AMD EPYC, Intel Xeon).", "levels of the glass in our DFT code, once with HSE06 and twice with dielectric-dependent PBE0, 6 runs (131 atoms): 227 to 406 s each on 16 vCPUs (AMD EPYC).", "melt and quench of the insulator on the channel with PET-MAD, 10 runs (249 atoms): 573 to 1,415 s each on 16 vCPUs (AMD EPYC, Intel Xeon).", "r²SCAN relaxation of the stack in our DFT code, 10 runs (249 atoms): 131 to 467 s each on 16 vCPUs (AMD EPYC, Intel Xeon)."]}